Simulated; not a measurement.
{"formula": "Hg4TeS3", "space_group": "Pmn2_1", "property": "band gap", "method": {"name": "HSE06, without phonons or spin–orbit coupling, but for the values that name the coupling", "program": "dft"}, "notes": ["The change that spin–orbit coupling makes to the gap is from HSE06 made self-consistent with it.", "In our tests on 16 gaps under 4 eV, HSE06 with the coupling was 0.2 eV narrower than measured on average, and it can be 1 eV narrower in an ionic crystal."], "caution": "Some of these results are doubtful; see the notes after them.", "structure": {"cell": {"a": 8.534, "b": 7.395, "c": 7.014}, "sites": [["Hg", "2a", 0, 0.1493, 0], ["Hg", "2a", 0, 0.8071, 0.4663], ["Hg", "4b", 0.2368, 0.656, 0.9555], ["Te", "2a", 0, 0.1641, 0.5985], ["S", "2a", 0, 0.8191, 0.0993], ["S", "4b", 0.2459, 0.3345, 0.0929]], "relaxed_in": "r²SCAN+rVV10", "starting_structure": "a calculated one from the Alexandria database"}, "values": {"band_gap_eV": 0.28, "gap_type": "direct", "valence_top_at": "Γ", "conduction_bottom_at": "Γ", "least_direct_gap_eV": 0.28, "band_gap_with_spin_orbit_eV": 0.2, "least_direct_gap_with_spin_orbit_eV": 0.2}, "ground_state": {"method": "r²SCAN+rVV10", "program": "dft", "energy_above_hull_meV_per_atom": 46, "band_gap_eV": 0.0, "band_gap_with_spin_orbit_eV": 0.0, "magnetic_order": "none"}, "notes_on_the_results": {"notes": ["In so narrow a gap the coupling may have inverted the bands, which this calculation doesn't check.", "The remaining notes are on the crystal's structure and ground state.", "The ground state's bands, in r²SCAN+rVV10, touch or overlap only slightly, and that functional can close a real gap."], "on_the_method": {"known_error": "In our tests on 27 semiconductors to which it gave under 1 eV, HSE06 missed the measured gap by 0.2 eV on average."}}, "run_times": {"this_property": ["HSE06 single point with band energies, 11 runs (16 atoms): from 34 s (8 k-points, bands at 1 k-point) to 1.7 min (36 k-points, bands at 4 k-points) on 16 vCPUs (AMD EPYC), summing to 13 min.", "HSE06+SOC single point with band energies, 4 runs (16 atoms, 3×3×3 k-mesh): from 6.5 min (bands at 1 k-point) to 20 min (bands at 7 k-points) on 16 vCPUs (AMD EPYC), summing to 60 min.", "Together these used 19 vCPU-hours."]}}